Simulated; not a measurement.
{"material": "amorphous Ta₀.₉Zr₀.₁O₂.₄₅ on GaP", "family": "amorphous insulators on silicon, germanium and other cubic channels", "design": {"channel": "GaP", "host": "Ta", "guest": "Zr", "share": 0.1, "nitrogen": 0}, "what": "one periodic stack of amorphous Ta₀.₉Zr₀.₁O₂.₄₅ and GaP(001), with two interfaces", "formula": "Ga48Ta30Zr3O93P40", "method": "A stack is periodic, with two abrupt interfaces on GaP(001), and has no native oxide, interlayer, hydrogen or fixed charge. Both of the channel's faces end in Ga. The insulator has just enough extra anions to take the electrons of the faces' cut bonds. The insulator was melted and quenched between the faces by the learned potential PET-MAD, with every mass set to 25 u, under restraints that keep the channel whole, its back bonds free of anions, the anions apart and the film unpolarised. Then r²SCAN relaxed it for up to about eight steps at one k-point, with the channel's inner planes held, and lined up the two sides by the potentials at their atoms. The insulator's edges are medians over 6 cells of the glass alone, which PET-MAD quenched and r²SCAN relaxed. They are from PBE0 with 1/ε∞ of exact exchange, in one snapshot of PET-MAD's zero-point and 300 K vibrations. The channel's edges are HSE06's at r²SCAN's lattice, with the valence edge raised as spin–orbit coupling raises r²SCAN's. The code is our DFT code, but for the channel's lattice and spin–orbit shift and the glass's ε∞, which are VASP's.", "check_against_measurements": {"summary": "This method failed its check, against internal photoemission from one group on 12 channels and photoemission from seven groups on silicon. Between channels, a change in the insulator's conduction edge over the channel's valence edge was 0.68 eV off (root mean square), where 0.5 was allowed and predicting no change gives 0.70. A change of insulator was 0.69 eV off for electrons, against 0.64, and 0.87 for holes, against 0.92. Without silica, both were about twice as far off as predicting no change. Against internal photoemission, the conduction edges of insulators other than silica lay 0.5 eV too low on silicon, on average, and 0.5 eV too high on germanium. Barriers for holes were 0.7 eV too high on average, and Al₂O₃'s and HfO₂'s on silicon 0.9 to 2.3 eV too high. Nine of the alloy channels weren't compared, SiGe among them. The channel's gap, which the barrier for electrons subtracts, is unchecked, as are the density, the permittivity and the bonds.", "properties": {}}, "caveats": ["The potential feels no long-range field, and it sets where the ions near the interface end up, and so the interface's dipole. Melting eight pairs again in r²SCAN moved their mean barriers by up to 0.7 eV, and the standard errors leave that out.", "A stack has a gap if r²SCAN gives it over 0.3 eV at its one k-point. The others are averaged in, and the mean is unsound if they are the majority.", "By our own rule, a cell is partly crystallised if its cations' strongest Bragg peak is over half a perfect crystal's. Glassy ones have 0.15 to 0.4 of it, and some lie between.", "The hybrid's gaps of these glasses can miss those of real films by about 2 eV either way. Silica's is 9.9 eV against a measured 8.9 (Afanas'ev and Stesmans, 2000)."], "this_stack": {"electron_barrier_ev": 0.953, "hole_barrier_ev": 2.431, "r2scan_gap_at_one_k_point_ev": 2.138}, "mean_of_all_stacks": {"electron_barrier_ev": 0.647, "hole_barrier_ev": 2.74, "percent_with_a_gap": 100.0}, "partly_crystallised": false, "strongest_bragg_peak_of_the_cations": 0.253, "mean_atom_of_the_channel_faces": {"bonds_to_insulator_anions": 2.188, "bonds_to_insulator_cations": 0.0, "bonds_along_the_face": 0.0, "share_with_under_four_bonds": 0.0}, "largest_force_left_ev_angstrom": 0.141, "quench_ps": 13.8, "structure_from_learned_potential": {"lattice_angstrom": [[10.9, 0.0, 0.0], [0.0, 10.9, 0.0], [0.0, 0.0, 30.686]], "sites_fractional": [["Ga", 0.9647, 0.9864, 0.4542], ["Ga", 0.2832, 0.2863, 0.4415], ["Ga", 0.9748, 0.4943, 0.4492], ["Ga", 0.261, 0.7703, 0.4434], ["Ga", 0.4921, 0.9988, 0.4391], ["Ga", 0.7673, 0.2706, 0.4459], ["Ga", 0.5121, 0.5047, 0.4417], ["Ga", 0.7432, 0.7459, 0.4602], ["P", 0.1221, 0.3836, 0.4037], ["P", 0.3734, 0.1326, 0.3976], ["P", 0.1164, 0.8839, 0.4055], ["P", 0.3762, 0.6291, 0.4004], ["P", 0.6283, 0.3722, 0.3984], ["P", 0.8779, 0.1275, 0.4035], ["P", 0.6361, 0.8759, 0.403], ["P", 0.8709, 0.6347, 0.4044], ["Ga", 0.0047, 0.2506, 0.3574], ["Ga", 0.2455, 0.0015, 0.3563], ["Ga", 0.9997, 0.7502, 0.3582], ["Ga", 0.249, 0.503, 0.3563], ["Ga", 0.5036, 0.2511, 0.354], ["Ga", 0.7524, 0.0027, 0.357], ["Ga", 0.5059, 0.7556, 0.3568], ["Ga", 0.754, 0.5051, 0.357], ["P", 0.125, 0.125, 0.3108], ["P", 0.375, 0.375, 0.3108], ["P", 0.125, 0.625, 0.3108], ["P", 0.375, 0.875, 0.3108], ["P", 0.625, 0.125, 0.3108], ["P", 0.875, 0.375, 0.3108], ["P", 0.625, 0.625, 0.3108], ["P", 0.875, 0.875, 0.3108], ["Ga", 0.0, 0.0, 0.2664], ["Ga", 0.25, 0.25, 0.2664], ["Ga", 0.0, 0.5, 0.2664], ["Ga", 0.25, 0.75, 0.2664], ["Ga", 0.5, 0.0, 0.2664], ["Ga", 0.75, 0.25, 0.2664], ["Ga", 0.5, 0.5, 0.2664], ["Ga", 0.75, 0.75, 0.2664], ["P", 0.125, 0.375, 0.222], ["P", 0.375, 0.125, 0.222], ["P", 0.125, 0.875, 0.222], ["P", 0.375, 0.625, 0.222], ["P", 0.625, 0.375, 0.222], ["P", 0.875, 0.125, 0.222], ["P", 0.625, 0.875, 0.222], ["P", 0.875, 0.625, 0.222], ["Ga", 0.0, 0.25, 0.1776], ["Ga", 0.25, 0.0, 0.1776], ["Ga", 0.0, 0.75, 0.1776], ["Ga", 0.25, 0.5, 0.1776], ["Ga", 0.5, 0.25, 0.1776], ["Ga", 0.75, 0.0, 0.1776], ["Ga", 0.5, 0.75, 0.1776], ["Ga", 0.75, 0.5, 0.1776], ["P", 0.125, 0.125, 0.1332], ["P", 0.375, 0.375, 0.1332], ["P", 0.125, 0.625, 0.1332], ["P", 0.375, 0.875, 0.1332], ["P", 0.625, 0.125, 0.1332], ["P", 0.875, 0.375, 0.1332], ["P", 0.625, 0.625, 0.1332], ["P", 0.875, 0.875, 0.1332], ["Ga", 0.0059, 0.9941, 0.0875], ["Ga", 0.2583, 0.2402, 0.0893], ["Ga", 0.0049, 0.4964, 0.0928], ["Ga", 0.2535, 0.7476, 0.087], ["Ga", 0.4968, 0.0015, 0.0906], ["Ga", 0.7524, 0.2461, 0.0887], ["Ga", 0.5064, 0.4966, 0.0881], ["Ga", 0.7541, 0.7451, 0.0887], ["P", 0.1265, 0.3681, 0.0503], ["P", 0.3834, 0.1229, 0.0425], ["P", 0.1287, 0.8712, 0.0393], ["P", 0.3856, 0.6218, 0.0429], ["P", 0.6285, 0.3684, 0.0428], ["P", 0.8801, 0.121, 0.0441], ["P", 0.6135, 0.8688, 0.0485], ["P", 0.8925, 0.62, 0.048], ["Ga", 0.9936, 0.2654, 0.0036], ["Ga", 0.2729, 0.9839, 0.997], ["Ga", 0.0374, 0.7091, 0.998], ["Ga", 0.2471, 0.4928, 0.0079], ["Ga", 0.5263, 0.2378, 0.9922], ["Ga", 0.7356, 0.9979, 0.009], ["Ga", 0.4762, 0.7751, 0.9971], ["Ga", 0.7806, 0.4789, 0.0063], ["Ta", 0.1943, 0.2316, 0.6502], ["O", 0.2366, 0.2474, 0.7837], ["Ta", 0.3158, 0.93, 0.8946], ["O", 0.0702, 0.4705, 0.9185], ["Ta", 0.0421, 0.4498, 0.5556], ["O", 0.3933, 0.6035, 0.9302], ["O", 0.2286, 0.4368, 0.5437], ["Ta", 0.1319, 0.8822, 0.6694], ["O", 0.2882, 0.1736, 0.6985], ["O", 0.4244, 0.2668, 0.5509], ["O", 0.0955, 0.5129, 0.6113], ["O", 0.4219, 0.7929, 0.8732], ["O", 0.851, 0.163, 0.81], ["Ta", 0.9364, 0.0402, 0.7823], ["O", 0.7194, 0.7252, 0.8873], ["Zr", 0.0544, 0.7742, 0.832], ["Ta", 0.9396, 0.1677, 0.6902], ["O", 0.248, 0.249, 0.8748], ["Ta", 0.7171, 0.0332, 0.6202], ["O", 0.2816, 0.4754, 0.8652], ["O", 0.2074, 0.9045, 0.6173], ["O", 0.6396, 0.1134, 0.8667], ["O", 0.2477, 0.7438, 0.503], ["O", 0.6472, 0.5834, 0.4697], ["O", 0.6182, 0.3202, 0.9372], ["O", 0.8375, 0.4081, 0.4743], ["O", 0.5228, 0.4071, 0.7219], ["O", 0.0057, 0.2074, 0.7484], ["O", 0.2748, 0.379, 0.6421], ["O", 0.3819, 0.0401, 0.7794], ["O", 0.7218, 0.6024, 0.9729], ["O", 0.8179, 0.665, 0.5154], ["Ta", 0.8753, 0.8127, 0.5466], ["O", 0.6128, 0.3711, 0.6454], ["Ta", 0.2503, 0.2336, 0.9333], ["O", 0.9484, 0.7177, 0.9474], ["O", 0.199, 0.1583, 0.5961], ["O", 0.0448, 0.5314, 0.5018], ["Ta", 0.2243, 0.8268, 0.5577], ["O", 0.6089, 0.9308, 0.7894], ["Ta", 0.7343, 0.5026, 0.5224], ["O", 0.8091, 0.9548, 0.5718], ["O", 0.4693, 0.2735, 0.828], ["Ta", 0.3915, 0.4311, 0.5356], ["O", 0.1801, 0.9069, 0.861], ["O", 0.6184, 0.1236, 0.6663], ["O", 0.7844, 0.4425, 0.8049], ["O", 0.6969, 0.6836, 0.8023], ["O", 0.229, 0.2177, 0.4917], ["O", 0.7181, 0.1863, 0.494], ["O", 0.2393, 0.5228, 0.709], ["Ta", 0.5733, 0.1903, 0.5269], ["O", 0.2251, 0.9312, 0.7183], ["Ta", 0.8194, 0.7412, 0.6626], ["O", 0.0302, 0.4673, 0.7605], ["O", 0.3634, 0.8697, 0.9652], ["O", 0.2322, 0.0462, 0.9404], ["Ta", 0.6288, 0.2615, 0.702], ["Ta", 0.5738, 0.5262, 0.6277], ["O", 0.5881, 0.5504, 0.8644], ["O", 0.6387, 0.1029, 0.9748], ["O", 0.075, 0.2395, 0.9511], ["O", 0.2301, 0.9883, 0.5358], ["Ta", 0.2447, 0.0861, 0.7516], ["Ta", 0.4133, 0.5332, 0.7296], ["O", 0.1669, 0.7025, 0.6732], ["O", 0.2582, 0.6798, 0.5929], ["O", 0.0142, 0.0675, 0.5034], ["Ta", 0.2187, 0.5607, 0.9127], ["O", 0.4177, 0.5033, 0.5936], ["Ta", 0.7669, 0.5698, 0.8452], ["O", 0.4075, 0.8586, 0.461], ["Ta", 0.9441, 0.3593, 0.9088], ["Ta", 0.6299, 0.7822, 0.7618], ["O", 0.3562, 0.4824, 0.7845], ["Ta", 0.1424, 0.1404, 0.5336], ["Zr", 0.9273, 0.3329, 0.7912], ["O", 0.648, 0.566, 0.5741], ["O", 0.2734, 0.3996, 0.9575], ["O", 0.866, 0.4587, 0.5606], ["O", 0.6108, 0.1025, 0.5773], ["O", 0.4133, 0.8375, 0.5607], ["O", 0.0386, 0.2808, 0.5525], ["O", 0.8889, 0.3779, 0.977], ["O", 0.9958, 0.3308, 0.8511], ["O", 0.7965, 0.2806, 0.7101], ["O", 0.8177, 0.4672, 0.8952], ["Ta", 0.0782, 0.5992, 0.7268], ["O", 0.6048, 0.3801, 0.5227], ["O", 0.4075, 0.0388, 0.8666], ["O", 0.9626, 0.8514, 0.6679], ["O", 0.4937, 0.0812, 0.4913], ["O", 0.9232, 0.8979, 0.8175], ["O", 0.8744, 0.0263, 0.7257], ["O", 0.5785, 0.7634, 0.9494], ["O", 0.1545, 0.6898, 0.8831], ["O", 0.6319, 0.8107, 0.5068], ["O", 0.7085, 0.8825, 0.6473], ["Ta", 0.2549, 0.5611, 0.6357], ["O", 0.1005, 0.7144, 0.7713], ["O", 0.8488, 0.129, 0.6378], ["O", 0.428, 0.5858, 0.666], ["O", 0.0402, 0.2988, 0.6661], ["O", 0.4453, 0.5959, 0.513], ["O", 0.1693, 0.6188, 0.9772], ["O", 0.7526, 0.7915, 0.7221], ["O", 0.0431, 0.8143, 0.5536], ["O", 0.9333, 0.6272, 0.6958], ["O", 0.8691, 0.8674, 0.4819], ["Ta", 0.6861, 0.1784, 0.9194], ["O", 0.0801, 0.0699, 0.6725], ["Zr", 0.5377, 0.0991, 0.8111], ["Ta", 0.5203, 0.6746, 0.8989], ["Ta", 0.3211, 0.3452, 0.8233], ["O", 0.684, 0.6219, 0.6615], ["O", 0.8532, 0.2009, 0.9155], ["O", 0.9237, 0.6474, 0.8432], ["O", 0.4111, 0.2025, 0.9507], ["Ta", 0.7799, 0.7413, 0.944], ["O", 0.3968, 0.3947, 0.4691], ["Ta", 0.4703, 0.7666, 0.5109], ["O", 0.1099, 0.0281, 0.7864], ["O", 0.4883, 0.6852, 0.7461], ["O", 0.7911, 0.9013, 0.9656], ["O", 0.8488, 0.7254, 0.6013], ["O", 0.593, 0.1857, 0.7551]]}, "structure_after_r2scan": {"lattice_angstrom": [[10.9, 0.0, 0.0], [0.0, 10.9, 0.0], [0.0, 0.0, 30.686]], "sites_fractional": [["Ga", 0.9599, 0.9836, 0.4524], ["Ga", 0.2792, 0.2799, 0.438], ["Ga", 0.9709, 0.492, 0.4456], ["Ga", 0.2553, 0.7667, 0.4414], ["Ga", 0.4896, 0.9937, 0.4358], ["Ga", 0.7642, 0.2703, 0.4429], ["Ga", 0.5073, 0.506, 0.441], ["Ga", 0.7394, 0.7431, 0.4574], ["P", 0.1195, 0.3817, 0.4017], ["P", 0.3721, 0.1291, 0.395], ["P", 0.1121, 0.8828, 0.4043], ["P", 0.3724, 0.6281, 0.3986], ["P", 0.624, 0.3724, 0.397], ["P", 0.8769, 0.1267, 0.4019], ["P", 0.6353, 0.8739, 0.4009], ["P", 0.8684, 0.6336, 0.4021], ["Ga", 0.0034, 0.2494, 0.3563], ["Ga", 0.2431, 0.9984, 0.3556], ["Ga", 0.9982, 0.7489, 0.3571], ["Ga", 0.2475, 0.5009, 0.3554], ["Ga", 0.5024, 0.2501, 0.353], ["Ga", 0.7519, 0.002, 0.356], ["Ga", 0.5038, 0.7541, 0.3559], ["Ga", 0.7518, 0.5031, 0.3562], ["P", 0.125, 0.125, 0.3108], ["P", 0.375, 0.375, 0.3108], ["P", 0.125, 0.625, 0.3108], ["P", 0.375, 0.875, 0.3108], ["P", 0.625, 0.125, 0.3108], ["P", 0.875, 0.375, 0.3108], ["P", 0.625, 0.625, 0.3108], ["P", 0.875, 0.875, 0.3108], ["Ga", 0.0, 0.0, 0.2664], ["Ga", 0.25, 0.25, 0.2664], ["Ga", 0.0, 0.5, 0.2664], ["Ga", 0.25, 0.75, 0.2664], ["Ga", 0.5, 0.0, 0.2664], ["Ga", 0.75, 0.25, 0.2664], ["Ga", 0.5, 0.5, 0.2664], ["Ga", 0.75, 0.75, 0.2664], ["P", 0.125, 0.375, 0.222], ["P", 0.375, 0.125, 0.222], ["P", 0.125, 0.875, 0.222], ["P", 0.375, 0.625, 0.222], ["P", 0.625, 0.375, 0.222], ["P", 0.875, 0.125, 0.222], ["P", 0.625, 0.875, 0.222], ["P", 0.875, 0.625, 0.222], ["Ga", 0.0, 0.25, 0.1776], ["Ga", 0.25, 0.0, 0.1776], ["Ga", 0.0, 0.75, 0.1776], ["Ga", 0.25, 0.5, 0.1776], ["Ga", 0.5, 0.25, 0.1776], ["Ga", 0.75, 0.0, 0.1776], ["Ga", 0.5, 0.75, 0.1776], ["Ga", 0.75, 0.5, 0.1776], ["P", 0.125, 0.125, 0.1332], ["P", 0.375, 0.375, 0.1332], ["P", 0.125, 0.625, 0.1332], ["P", 0.375, 0.875, 0.1332], ["P", 0.625, 0.125, 0.1332], ["P", 0.875, 0.375, 0.1332], ["P", 0.625, 0.625, 0.1332], ["P", 0.875, 0.875, 0.1332], ["Ga", 0.0013, 0.9982, 0.0873], ["Ga", 0.2525, 0.2458, 0.0896], ["Ga", 0.0035, 0.498, 0.0922], ["Ga", 0.2503, 0.7502, 0.0868], ["Ga", 0.4991, 0.9983, 0.0911], ["Ga", 0.7487, 0.2503, 0.0879], ["Ga", 0.5025, 0.5003, 0.0876], ["Ga", 0.7521, 0.7476, 0.0881], ["P", 0.1239, 0.3726, 0.0476], ["P", 0.3738, 0.1159, 0.0453], ["P", 0.1226, 0.8733, 0.0393], ["P", 0.3809, 0.6266, 0.041], ["P", 0.6227, 0.3734, 0.0409], ["P", 0.8751, 0.1244, 0.0423], ["P", 0.6144, 0.8721, 0.0451], ["P", 0.8905, 0.6229, 0.0472], ["Ga", 0.9841, 0.2721, 0.0017], ["Ga", 0.2637, 0.9851, 0.9965], ["Ga", 0.028, 0.7174, 0.9958], ["Ga", 0.2386, 0.5046, 0.0042], ["Ga", 0.507, 0.2278, 0.0001], ["Ga", 0.7269, 0.011, 0.0041], ["Ga", 0.4697, 0.7804, 0.995], ["Ga", 0.7738, 0.4902, 0.0046], ["Ta", 0.1809, 0.2349, 0.6488], ["O", 0.2137, 0.242, 0.7837], ["Ta", 0.3012, 0.937, 0.894], ["O", 0.0486, 0.4851, 0.916], ["Ta", 0.0371, 0.4508, 0.5497], ["O", 0.3798, 0.6064, 0.9238], ["O", 0.2217, 0.4335, 0.5372], ["Ta", 0.1133, 0.8889, 0.6677], ["O", 0.2753, 0.1767, 0.6974], ["O", 0.4152, 0.2588, 0.5442], ["O", 0.086, 0.5179, 0.6054], ["O", 0.4078, 0.8032, 0.8704], ["O", 0.837, 0.1688, 0.8081], ["Ta", 0.9173, 0.0426, 0.7801], ["O", 0.7119, 0.7297, 0.8839], ["Zr", 0.0396, 0.7845, 0.8303], ["Ta", 0.9226, 0.1704, 0.6884], ["O", 0.2425, 0.2479, 0.8748], ["Ta", 0.7105, 0.0301, 0.6157], ["O", 0.2559, 0.4756, 0.8605], ["O", 0.1905, 0.9033, 0.6157], ["O", 0.633, 0.0835, 0.8618], ["O", 0.2491, 0.7435, 0.5018], ["O", 0.6512, 0.579, 0.4651], ["O", 0.6041, 0.3111, 0.91], ["O", 0.8373, 0.4045, 0.4708], ["O", 0.5038, 0.3957, 0.7179], ["O", 0.9907, 0.2069, 0.7466], ["O", 0.2573, 0.3837, 0.6394], ["O", 0.3631, 0.0375, 0.7775], ["O", 0.7214, 0.6185, 0.9718], ["O", 0.8107, 0.6645, 0.5132], ["Ta", 0.8752, 0.8094, 0.5439], ["O", 0.6009, 0.3637, 0.642], ["Ta", 0.2399, 0.2416, 0.9334], ["O", 0.9356, 0.7459, 0.9469], ["O", 0.1838, 0.1608, 0.5949], ["O", 0.0396, 0.539, 0.4975], ["Ta", 0.2236, 0.8274, 0.5572], ["O", 0.5831, 0.9232, 0.7853], ["Ta", 0.7282, 0.5007, 0.5194], ["O", 0.8072, 0.9519, 0.5678], ["O", 0.4542, 0.269, 0.8226], ["Ta", 0.3856, 0.4243, 0.5304], ["O", 0.1641, 0.9191, 0.8608], ["O", 0.6089, 0.1174, 0.6617], ["O", 0.7771, 0.4449, 0.803], ["O", 0.7008, 0.6856, 0.7956], ["O", 0.2181, 0.205, 0.4861], ["O", 0.713, 0.1805, 0.4892], ["O", 0.2218, 0.5276, 0.707], ["Ta", 0.5686, 0.1864, 0.5223], ["O", 0.2175, 0.9289, 0.7147], ["Ta", 0.8035, 0.7397, 0.6589], ["O", 0.0165, 0.4675, 0.7575], ["O", 0.3552, 0.8749, 0.9632], ["O", 0.225, 0.0546, 0.941], ["Ta", 0.6125, 0.2523, 0.699], ["Ta", 0.5621, 0.518, 0.6244], ["O", 0.5744, 0.5667, 0.8566], ["O", 0.6272, 0.1258, 0.9744], ["O", 0.0641, 0.2486, 0.9487], ["O", 0.2289, 0.9876, 0.5356], ["Ta", 0.2279, 0.083, 0.7491], ["Ta", 0.3978, 0.5245, 0.7267], ["O", 0.1439, 0.7035, 0.6707], ["O", 0.2603, 0.6815, 0.5943], ["O", 0.0091, 0.0574, 0.5032], ["Ta", 0.2019, 0.5647, 0.9086], ["O", 0.421, 0.4935, 0.5859], ["Ta", 0.7568, 0.5753, 0.8422], ["O", 0.4018, 0.8557, 0.4565], ["Ta", 0.9266, 0.3654, 0.908], ["Ta", 0.6138, 0.7774, 0.7578], ["O", 0.3372, 0.4724, 0.7804], ["Ta", 0.1358, 0.1382, 0.5311], ["Zr", 0.9204, 0.3349, 0.7919], ["O", 0.6451, 0.5568, 0.5713], ["O", 0.2548, 0.4131, 0.9527], ["O", 0.8624, 0.455, 0.5558], ["O", 0.6071, 0.1004, 0.5728], ["O", 0.4104, 0.8325, 0.5583], ["O", 0.0322, 0.2818, 0.5452], ["O", 0.8761, 0.3824, 0.975], ["O", 0.9891, 0.335, 0.8509], ["O", 0.7803, 0.2788, 0.705], ["O", 0.8025, 0.4744, 0.893], ["Ta", 0.0594, 0.6035, 0.7257], ["O", 0.5988, 0.3761, 0.5166], ["O", 0.3926, 0.0457, 0.8658], ["O", 0.9451, 0.8541, 0.6661], ["O", 0.4887, 0.0761, 0.4875], ["O", 0.902, 0.9025, 0.8159], ["O", 0.8556, 0.0288, 0.7234], ["O", 0.5666, 0.7663, 0.946], ["O", 0.1441, 0.6976, 0.8786], ["O", 0.6202, 0.8066, 0.5006], ["O", 0.6932, 0.8761, 0.6392], ["Ta", 0.2316, 0.5678, 0.6369], ["O", 0.0801, 0.721, 0.7688], ["O", 0.8437, 0.1228, 0.6344], ["O", 0.4122, 0.572, 0.6617], ["O", 0.0249, 0.2992, 0.6635], ["O", 0.4435, 0.5892, 0.5046], ["O", 0.1601, 0.6306, 0.9735], ["O", 0.7269, 0.7986, 0.7152], ["O", 0.044, 0.8063, 0.5496], ["O", 0.9152, 0.629, 0.6939], ["O", 0.8651, 0.8627, 0.4787], ["Ta", 0.6736, 0.1688, 0.9127], ["O", 0.0677, 0.0712, 0.672], ["Zr", 0.5225, 0.093, 0.8096], ["Ta", 0.5064, 0.6829, 0.8947], ["Ta", 0.304, 0.3394, 0.8216], ["O", 0.6713, 0.6196, 0.6572], ["O", 0.8408, 0.2062, 0.9112], ["O", 0.9139, 0.6534, 0.8405], ["O", 0.3989, 0.2246, 0.9551], ["Ta", 0.766, 0.7589, 0.9405], ["O", 0.3909, 0.3888, 0.464], ["Ta", 0.4599, 0.7625, 0.5071], ["O", 0.0906, 0.0171, 0.7812], ["O", 0.4769, 0.6723, 0.7431], ["O", 0.7624, 0.928, 0.9541], ["O", 0.8442, 0.7232, 0.5985], ["O", 0.5823, 0.1739, 0.7516]]}, "definitions": "The barrier for holes is the channel's valence edge less the insulator's, and that for electrons is the insulator's conduction edge less the channel's. By our own rule, the glass's valence edge passes over one filled level for every 20 anions, which in oxides usually puts it 0.2 to 0.7 eV under the highest, and with nitrogen can put it further. Its conduction edge passes over up to as many empty levels that are spread over fewer than ten atoms.", "run_times": ["r²SCAN and HSE06 on the channel's crystal in our DFT code (8 atoms): 15 s on 16 vCPUs (AMD EPYC).", "melt, quench and vibrations of the glass with PET-MAD, 6 runs (100 atoms): 765 to 1,054 s each on 4 vCPUs (Intel Xeon).", "r²SCAN relaxation of the glass in our DFT code, 6 runs (100 atoms): 142 to 385 s each on 16 vCPUs (AMD EPYC, Intel Xeon).", "levels of the glass in our DFT code, once with HSE06 and twice with dielectric-dependent PBE0, 6 runs (100 atoms): 244 to 753 s each on 16 vCPUs (AMD EPYC, Intel Xeon).", "melt and quench of the insulator on the channel with PET-MAD, 10 runs (214 atoms): 816 to 1,119 s each on 16 vCPUs (AMD EPYC, Intel Xeon).", "r²SCAN relaxation of the stack in our DFT code, 10 runs (214 atoms): 151 to 403 s each on 16 vCPUs (AMD EPYC, Intel Xeon)."]}